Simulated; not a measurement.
{"formula": "Zn5Te4Se", "space_group": "P3m1", "property": "Bader charges", "method": {"name": "r²SCAN+rVV10, with Bader's analysis of the density", "program": "our DFT code", "known_error": "In our tests on over 100 crystals, our DFT code's and VASP's mean charges of an element differed by 0.01 e in the median, and by about 0.3 e at most, in perchlorates, where our DFT code's match a calculation with all the electrons."}, "notes": ["Sites are numbered by element in the order of the structure's list, and are given only where an element's atoms differ by 0.05 e or more.", "A Bader charge is not an oxidation state: in a salt it's usually smaller, and in an alloy it also counts how the atoms share the space.", "Our own script averages the atoms' charges, and gives any maximum of the density on a bond between two like atoms of a non-metal or metalloid to those atoms.", "The values leave out spin–orbit coupling.", "The remaining notes are on the crystal's structure and ground state.", "Without spin–orbit coupling, a narrow gap in r²SCAN+rVV10 of a compound of Sb, Te, Hg or Tl can be too wide as well as too narrow.", "With spin–orbit coupling a gap in r²SCAN+rVV10 is usually too narrow, so it needn't be nearer the real one than the gap without."], "caution": "The crystal's structure or ground state is in some doubt; see the notes after the results.", "structure": {"cell": {"a": 4.231, "c": 34.802}, "sites": [["Zn", "1a", 0, 0, 0], ["Zn", "1a", 0, 0, 0.193], ["Zn", "1a", 0, 0, 0.3863], ["Zn", "1a", 0, 0, 0.5911], ["Zn", "1a", 0, 0, 0.7955], ["Zn", "1b", "1/3", "2/3", 0.1024], ["Zn", "1b", "1/3", "2/3", 0.2957], ["Zn", "1b", "1/3", "2/3", 0.4888], ["Zn", "1b", "1/3", "2/3", 0.6933], ["Zn", "1b", "1/3", "2/3", 0.8978], ["Te", "1a", 0, 0, 0.0756], ["Te", "1a", 0, 0, 0.2689], ["Te", "1a", 0, 0, 0.4622], ["Te", "1a", 0, 0, 0.6666], ["Te", "1a", 0, 0, 0.8711], ["Te", "1b", "1/3", "2/3", 0.5644], ["Te", "1b", "1/3", "2/3", 0.7689], ["Te", "1b", "1/3", "2/3", 0.9733], ["Se", "1b", "1/3", "2/3", 0.1728], ["Se", "1b", "1/3", "2/3", 0.3661]], "relaxed_in": "r²SCAN+rVV10", "starting_structure": "a calculated one from the Alexandria database"}, "values": {"mean_charges_e": {"Zn": 0.64, "Te": -0.6, "Se": -0.84}, "charges_of_unlike_sites_e": {"Zn1": 0.59, "Zn2": 0.79, "Zn3": 0.79, "Zn4": 0.59, "Zn5": 0.59, "Zn6": 0.65, "Zn7": 0.65, "Zn8": 0.59, "Zn9": 0.59, "Zn10": 0.59}, "mean_basin_volumes_Å3": {"Zn": 16.3, "Te": 38.6, "Se": 33.4}}, "ground_state": {"method": "r²SCAN+rVV10", "program": "our DFT code", "energy_above_hull_meV_per_atom": 23, "magnetic_order": "none"}, "notes_on_the_results": {"notes": ["The remaining notes are on the crystal's structure and ground state.", "The ground state's band edges weren't searched for again with spin–orbit coupling, so its gap with that may be too wide."]}, "run_times": {"this_property": ["Our DFT code, r²SCAN+rVV10 single point with Bader charges (20 atoms, 144 k-points): 32 s on 16 vCPUs (AMD EPYC)."]}}